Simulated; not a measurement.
{"formula": "La3Ni2Pt2Ge4", "space_group": "Immm", "property": "electric field gradients and quadrupole couplings", "method": {"name": "r²SCAN", "program": "our DFT code", "known_error": "These runs use's own PAW data, which differ from the ground state's."}, "notes": ["The gradients are for atoms at rest. Vzz is the tensor's principal value of largest size. A coupling is the size of eQVzz/h, for the isotope's tabulated quadrupole moment Q (Stone, IAEA, INDC(NDS)-0833, 2021). A site's number counts its element's sites in the structure's order.", "Spin–orbit coupling is left out, which can move the gradients at and beside Pt. In our tests it moved some heavy elements' by next to nothing, and Bi's in Bi₂Se₃ by over half.", "We haven't compared a gradient at Pt with measurement, so the known error doesn't cover it."], "caution": "Some of these results are doubtful; see the notes after them.", "structure": {"cell": {"a": 4.203, "b": 4.325, "c": 24.58}, "sites": [["La", "2a", 0, 0, 0], ["La", "4j", 0.5, 0, 0.3479], ["Ni", "4i", 0, 0, 0.2493], ["Pt", "4j", 0.5, 0, 0.1009], ["Ge", "4i", 0, 0, 0.4489], ["Ge", "4j", 0.5, 0, 0.2042]], "relaxed_in": "r²SCAN", "starting_structure": "a calculated one from the Open Quantum Materials Database"}, "values": {"sites": {"La1": {"Vzz_1e21_V_per_m2": -2.64, "asymmetry": 0.4, "isotope": "139La", "quadrupole_coupling_size_MHz": 13.2, "highest_NQR_line_MHz": 2.77}, "La2": {"Vzz_1e21_V_per_m2": -4.08, "asymmetry": 0.19, "isotope": "139La", "quadrupole_coupling_size_MHz": 20.3, "highest_NQR_line_MHz": 4.34}, "Ni": {"Vzz_1e21_V_per_m2": -0.35, "asymmetry": 0.88, "isotope": "61Ni", "quadrupole_coupling_size_MHz": 1.37, "highest_NQR_line_MHz": 0.768}, "Pt": {"Vzz_1e21_V_per_m2": 42.2, "asymmetry": 0.32, "Vzz_axis": "along a"}, "Ge1": {"Vzz_1e21_V_per_m2": 6.45, "asymmetry": 0.41, "isotope": "73Ge", "quadrupole_coupling_size_MHz": 30.6, "highest_NQR_line_MHz": 5.03}, "Ge2": {"Vzz_1e21_V_per_m2": -2.25, "asymmetry": 0.16, "isotope": "73Ge", "quadrupole_coupling_size_MHz": 10.7, "highest_NQR_line_MHz": 1.78}}}, "ground_state": {"method": "r²SCAN", "program": "our DFT code", "energy_above_hull_meV_per_atom": 9, "magnetic_order": "none"}, "notes_on_the_results": {"notes": ["By Löwdin's projections in our DFT code, Pt's d orbitals hold 9.00 electrons, and dxy + dx²−y² − (dxz + dyz)/2 − dz² is −0.11, with z along the axis of Vzz. These counts move charge from anions to cations, so they compare only between sites with like neighbours, and to about 0.03 electron. A positive imbalance makes Vzz more positive, but uneven p orbitals, which aren't counted, often outweigh it.", "The gradient at Pt is what is left of large parts that cancel.", "The gradient at Ni is less sure than the known error says. In our repeats of gradients over 0.3 × 10²¹ V/m² that passed our other checks, our DFT code's and VASP's sizes differed by over a quarter at 17 of 48 sites of Ni, against 4% of the sites of most other elements.", "At La1, La2, Ni, Ge1 and Ge2, a coarser mesh of k-points may change the gradient by up to a quarter, or by 0.04 × 10²¹ V/m² where it is small.", "Where the asymmetry is near 1, Vzz's sign and axis say little."]}, "run_times": {"this_property": ["Our DFT code, r²SCAN single point with electric field gradients (11 atoms, 880 k-points): 2.5 min on 4 vCPUs (Intel Xeon).", "Our DFT code, r²SCAN single point with electric field gradients on a coarser k-mesh as a check (11 atoms, 400 k-points): 44 s on 4 vCPUs (Intel Xeon).", "Our DFT code, r²SCAN single point (11 atoms, 400 k-points): 53 s on 4 vCPUs (AMD EPYC).", "Together these used 16 vCPU-minutes."]}}